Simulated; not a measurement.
{"formula": "FeAl2O4", "space_group": "I4_1/amd", "property": "surface energy and band edges", "of": {"face": "(1 0 1)", "termination": "half a plane of Al, with Fe at 0.59 Å beneath it as cut"}, "method": {"name": "r²SCAN+U (U = 2.5 eV on Fe) on a slab", "program": "dft"}, "notes": ["The cut leaves half of one plane on each side, and a face that ends in a whole plane can have very different values.", "The cut breaks 10.4 Al–O (1.92 to 1.93 Å) and 6.9 Fe–O (1.99 Å) bonds per nm², for the two new faces together.", "In the slab, the orbitals that have a U started from the crystal's own filling. The free atoms were slightly shaken. The outer ions' other fillings weren't searched, and one may lie lower.", "The slab is bare and stoichiometric. A learned potential (PET-OMat) chose its cut and starting positions, from which r²SCAN+U relaxed it.", "The remaining notes are on the crystal's structure and ground state.", "In our tests on oxides, the gap in r²SCAN with a U missed measured ones by 0.5 eV on average, and was about as often too wide as too narrow.", "r²SCAN+U can choose the wrong magnetic order, or give one to a crystal that really has none.", "With a U, an order of the d orbitals can distort a crystal far more than it really does."], "caution": "Some of these results are doubtful; see the notes after them.", "structure": {"origin_choice": 2, "cell": {"a": 5.716, "c": 8.294}, "sites": [["Fe", "4a", 0, 0.75, 0.125], ["Al", "8d", 0, 0, 0.5], ["O", "16h", 0, 0.0284, 0.2682]], "relaxed_in": "r²SCAN+U (U = 2.5 eV on Fe)", "starting_structure": "a calculated one from the Materials Project", "slab": {"atoms": 84, "thickness_A": 14.1, "surface_cell": {"a": 5.79, "b": 9.94, "gamma": 90.9}}}, "values": {"surface_energy_J_per_m2": null, "ionisation_energy_eV": null, "electron_affinity_eV": null}, "ground_state": {"method": "r²SCAN+U", "program": "dft", "energy_above_hull_meV_per_atom": 0, "magnetic_order": "antiferromagnetic"}, "notes_on_the_results": {"notes": ["Those differ slightly, which adds to the error of any difference between the runs, and can by itself fail a check.", "The slab, or the cell that it's set against, may not have kept the crystal's state of spins and orbitals. So its figures are unreliable, and none is given as a value.", "The remaining notes are on the crystal's structure and ground state.", "The crystal's relaxation began in space group Fd-3m with 14 atoms in the primitive cell, and didn't keep that symmetry.", "The lowest calculated mixture of competing phases rests on the fitted energy of Fe, with which that metal's compounds are usually off by 0.1 eV for each of its atoms, and seldom by over 0.3. Alloys and other metal-rich compounds of Fe are left out in r²SCAN+U, and one of them might lower the mixture."], "on_the_method": {"known_error": "None applies, since it gives no value."}}, "run_times": {"this_property": ["The learned potential PET-OMat, first guess at the structure, which DFT may not use (14 atoms): 12 s on 4 vCPUs (AMD EPYC).", "The learned potential PET-OMat, screening and relaxations of candidate slabs, 4 runs: from 2.6 min (at most 96 atoms, 1 face) to 8.9 min (at most 96 atoms, 12 faces) on 16 vCPUs, summing to 18 min.", "r²SCAN+U relaxation in a fixed cell, 7 runs (spin-polarised): from 29 s (28 atoms, 54 k-points, 5 steps) to 7.8 min (140 atoms, 4 k-points, cell with vacuum, 8 steps) on 16 vCPUs, summing to 28 min.", "r²SCAN+U single point, 2 runs (28 atoms, 54 k-points, spin-polarised): 18 to 23 s each on 4 vCPUs (AMD EPYC).", "r²SCAN+U single point, 9 runs (spin-polarised): from 42 s (84 atoms, 4 k-points, cell with vacuum) to 5.8 min (140 atoms, 9 k-points, cell with vacuum) on 16 vCPUs (Intel Xeon), summing to 21 min.", "r²SCAN+U single point with band energies, 2 runs (140 atoms, 9 k-points, bands at 20 k-points, spin-polarised, cell with vacuum): 3.7 to 25 min each on 16 vCPUs.", "r²SCAN+U single point with band energies (14 atoms, 75 k-points, bands at 1 k-point, spin-polarised): 8 s on 4 vCPUs (AMD EPYC).", "HSE06 single point with band energies (14 atoms, 75 k-points, bands at 1 k-point, spin-polarised): 45 s on 16 vCPUs (Intel Xeon).", "HSE06 single point, with its SCF unconverged, 4 runs (84 atoms, 4 k-points, spin-polarised, cell with vacuum): 9.4 to 36 min each on 16 vCPUs, summing to 80 min.", "r²SCAN+U relaxation in a fixed cell, with its SCF unconverged (84 atoms, 6 k-points, spin-polarised, cell with vacuum): 16 min on 16 vCPUs (Intel Xeon).", "r²SCAN+U relaxation in a fixed cell, with its SCF unconverged (84 atoms, 6 k-points, spin-polarised, cell with vacuum): 1.9 h on 32 vCPUs (Intel Xeon).", "r²SCAN+U relaxation in a fixed cell (84 atoms, 6 k-points, spin-polarised, cell with vacuum, 10 steps): 94 min on 16 vCPUs (Intel Xeon).", "Together these used 139 vCPU-hours.", "These runs were for 3 cuts of its faces together."]}}